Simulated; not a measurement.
{"material": "amorphous Al₀.₇Ti₀.₃O₁.₄₁N₀.₁₆ on GaN", "family": "amorphous insulators on GaN and silicon carbide", "design": {"channel": "GaN", "host": "Al", "guest": "Ti", "share": 0.3, "nitrogen": 0.1}, "what": "one periodic stack of amorphous Al₀.₇Ti₀.₃O₁.₄₁N₀.₁₆ and GaN(0001), with two interfaces", "formula": "Al35Ga120Ti15H18N129O78", "method": "Quenched from the melt with the learned potential PET-MAD, and partly relaxed in r²SCAN with the channel's inner planes held. The barriers use this stack's line-up, HSE06 edges for the channel, and dielectric-dependent PBE0 edges for the vibrating glass. The channel is two mirrored halves, whose backs are capped with hydrogen and face each other across a gap.", "check_against_measurements": {"summary": "Barriers for holes were compared with 18 photoemission values from three groups, mostly of simple oxides on GaN. A change of insulator within one group's values was 0.63 eV off, against 1.03 eV for predicting no change, but among the metal oxides alone it was hardly better than predicting no change. Barriers for electrons failed the same check (1.6 eV off, no better than no change), and oxynitrides, the interface's own dipole and the other properties are unchecked.", "properties": {"barrier for holes": {"bar": "missed, with an error in a change of 0.63 eV, where 0.5 was allowed and predicting no change gives 1.03", "least_change_taken_as_resolved": "0.65 eV"}}, "failed": {"barrier for electrons": "an error in a change of 1.63 eV, against a bar of 0.50 and 1.60 for predicting no change"}}, "known_limit": "Against 12 measured cases on GaN and SiC, ten of this method's conduction edges were within about 0.8 eV, as often high as low. MgO's was about 3 eV too low, and that of an oxide of Al and Ti 1.5 eV too high. So a change in the barrier for electrons between insulators was no better than predicting none.", "caveats": ["By our own rule, a cell is partly crystallised if its cations' strongest Bragg peak is over half a perfect crystal's. Glassy ones have 0.15 to 0.4 of it, and some lie between.", "The hybrid's gaps of these glasses can miss those of real films by about 2 eV either way. Silica's is 9.9 eV against a measured 8.9 (Afanas'ev and Stesmans, 2000), and MgO's barriers on GaN are 2.3 eV for holes and 0.1 for electrons, against a measured 1.2 and 2.8 (Supardan and colleagues, 2019)."], "why_null": "On GaN, this method put the conduction edge about 3 eV too low for MgO, and 1.5 eV too high for an oxide of Al and Ti, so it gives no barrier for electrons for insulators like those.", "against_photoemission": "This very pair wasn't compared. In the check's Al₀.₆₄Ti₀.₃₆O₁.₆₈ on GaN, the insulator's conduction edge over the channel's valence edge is 1.55 eV above one group's measured value, and the barrier for holes is 0.66 eV above one group's measured value. Nitrogen moves the valence edge, and this design may miss by another amount.", "quench_ps": 13.8, "partly_crystallised": false, "strongest_bragg_peak_of_the_cations": 0.209, "barriers_ev": {"electrons": null, "holes": 0.885}, "r2scan_gap_at_one_k_point_ev": 1.625, "largest_force_left_ev_angstrom": 0.252, "structure_from_learned_potential": {"lattice_angstrom": [[9.567, 5.524, 0.0], [-9.567, 5.524, 0.0], [0.0, 0.0, 45.876]], "sites_fractional": [["Ga", 0.9952, 0.502, 0.614], ["Ga", 0.1684, 0.8349, 0.6117], ["Ga", 0.9984, 0.0039, 0.6131], ["Ga", 0.1559, 0.3274, 0.6108], ["Ga", 0.3281, 0.6621, 0.6096], ["Ga", 0.3306, 0.1682, 0.6099], ["Ga", 0.4946, 0.5016, 0.6115], ["Ga", 0.67, 0.8354, 0.611], ["Ga", 0.4945, 0.9944, 0.6125], ["Ga", 0.6663, 0.3354, 0.6116], ["Ga", 0.8364, 0.6741, 0.6125], ["Ga", 0.8279, 0.1657, 0.6127], ["N", 0.1622, 0.6647, 0.5976], ["N", 0.3329, 0.0011, 0.5976], ["N", 0.1623, 0.1654, 0.5972], ["N", 0.3256, 0.4949, 0.5967], ["N", 0.4988, 0.83, 0.5978], ["N", 0.5001, 0.3367, 0.5973], ["N", 0.666, 0.666, 0.5978], ["N", 0.8324, 0.0024, 0.5974], ["N", 0.6609, 0.1641, 0.5984], ["N", 0.8312, 0.5043, 0.5982], ["N", 0.0037, 0.84, 0.5979], ["N", 0.9919, 0.3346, 0.5981], ["Ga", 0.1652, 0.6658, 0.5551], ["Ga", 0.3335, 0.9999, 0.5551], ["Ga", 0.1656, 0.1661, 0.5549], ["Ga", 0.3324, 0.4989, 0.5546], ["Ga", 0.5003, 0.8332, 0.5551], ["Ga", 0.5006, 0.3342, 0.555], ["Ga", 0.667, 0.6662, 0.5552], ["Ga", 0.8337, 0.0007, 0.5551], ["Ga", 0.6661, 0.1662, 0.5555], ["Ga", 0.8334, 0.5009, 0.5555], ["Ga", 0.0007, 0.8347, 0.5554], ["Ga", 0.9985, 0.3339, 0.5555], ["N", 0.0, 0.5, 0.541], ["N", 0.1667, 0.8333, 0.541], ["N", 0.0, 0.0, 0.541], ["N", 0.1667, 0.3333, 0.541], ["N", 0.3333, 0.6667, 0.541], ["N", 0.3333, 0.1667, 0.541], ["N", 0.5, 0.5, 0.541], ["N", 0.6667, 0.8333, 0.541], ["N", 0.5, 0.0, 0.541], ["N", 0.6667, 0.3333, 0.541], ["N", 0.8333, 0.6667, 0.541], ["N", 0.8333, 0.1667, 0.541], ["Ga", 0.0, 0.5, 0.4984], ["Ga", 0.1667, 0.8333, 0.4984], ["Ga", 0.0, 0.0, 0.4984], ["Ga", 0.1667, 0.3333, 0.4984], ["Ga", 0.3333, 0.6667, 0.4984], ["Ga", 0.3333, 0.1667, 0.4984], ["Ga", 0.5, 0.5, 0.4984], ["Ga", 0.6667, 0.8333, 0.4984], ["Ga", 0.5, 0.0, 0.4984], ["Ga", 0.6667, 0.3333, 0.4984], ["Ga", 0.8333, 0.6667, 0.4984], ["Ga", 0.8333, 0.1667, 0.4984], ["N", 0.1667, 0.6667, 0.4844], ["N", 0.3333, 1.0, 0.4844], ["N", 0.1667, 0.1667, 0.4844], ["N", 0.3333, 0.5, 0.4844], ["N", 0.5, 0.8333, 0.4844], ["N", 0.5, 0.3333, 0.4844], ["N", 0.6667, 0.6667, 0.4844], ["N", 0.8333, 1.0, 0.4844], ["N", 0.6667, 0.1667, 0.4844], ["N", 0.8333, 0.5, 0.4844], ["N", 0.0, 0.8333, 0.4844], ["N", 1.0, 0.3333, 0.4844], ["Ga", 0.1667, 0.6667, 0.4418], ["Ga", 0.3333, 1.0, 0.4418], ["Ga", 0.1667, 0.1667, 0.4418], ["Ga", 0.3333, 0.5, 0.4418], ["Ga", 0.5, 0.8333, 0.4418], ["Ga", 0.5, 0.3333, 0.4418], ["Ga", 0.6667, 0.6667, 0.4418], ["Ga", 0.8333, 1.0, 0.4418], ["Ga", 0.6667, 0.1667, 0.4418], ["Ga", 0.8333, 0.5, 0.4418], ["Ga", 0.0, 0.8333, 0.4418], ["Ga", 1.0, 0.3333, 0.4418], ["N", 0.0, 0.5, 0.4278], ["N", 0.1667, 0.8333, 0.4278], ["N", 0.0, 0.0, 0.4278], ["N", 0.1667, 0.3333, 0.4278], ["N", 0.3333, 0.6667, 0.4278], ["N", 0.3333, 0.1667, 0.4278], ["N", 0.5, 0.5, 0.4278], ["N", 0.6667, 0.8333, 0.4278], ["N", 0.5, 0.0, 0.4278], ["N", 0.6667, 0.3333, 0.4278], ["N", 0.8333, 0.6667, 0.4278], ["N", 0.8333, 0.1667, 0.4278], ["Ga", 0.0, 0.5, 0.3851], ["Ga", 0.1667, 0.8333, 0.3851], ["Ga", 0.0, 0.0, 0.3851], ["Ga", 0.1667, 0.3333, 0.3851], ["Ga", 0.3333, 0.6667, 0.3851], ["Ga", 0.3333, 0.1667, 0.3851], ["Ga", 0.5, 0.5, 0.3851], ["Ga", 0.6667, 0.8333, 0.3851], ["Ga", 0.5, 0.0, 0.3851], ["Ga", 0.6667, 0.3333, 0.3851], ["Ga", 0.8333, 0.6667, 0.3851], ["Ga", 0.8333, 0.1667, 0.3851], ["N", 0.1667, 0.6667, 0.3712], ["N", 0.3333, 1.0, 0.3712], ["N", 0.1667, 0.1667, 0.3712], ["N", 0.3333, 0.5, 0.3712], ["N", 0.5, 0.8333, 0.3712], ["N", 0.5, 0.3333, 0.3712], ["N", 0.6667, 0.6667, 0.3712], ["N", 0.8333, 1.0, 0.3712], ["N", 0.6667, 0.1667, 0.3712], ["N", 0.8333, 0.5, 0.3712], ["N", 0.0, 0.8333, 0.3712], ["N", 1.0, 0.3333, 0.3712], ["H", 0.3333, 1.0, 0.349], ["H", 0.1667, 0.1667, 0.349], ["H", 0.3333, 0.5, 0.349], ["H", 0.5, 0.8333, 0.349], ["H", 0.6667, 0.6667, 0.349], ["H", 0.6667, 0.1667, 0.349], ["H", 0.8333, 0.5, 0.349], ["H", 0.0, 0.8333, 0.349], ["H", 1.0, 0.3333, 0.349], ["Ga", 0.0011, 0.5016, 0.9991], ["Ga", 0.1666, 0.8356, 0.0011], ["Ga", 0.9974, 0.998, 0.0008], ["Ga", 0.1658, 0.3318, 0.0005], ["Ga", 0.3358, 0.6713, 0.9983], ["Ga", 0.3407, 0.1675, 0.9986], ["Ga", 0.5018, 0.4958, 0.9999], ["Ga", 0.6651, 0.8331, 0.0013], ["Ga", 0.5065, 0.0062, 0.0018], ["Ga", 0.6729, 0.3334, 0.9997], ["Ga", 0.8365, 0.6692, 0.0028], ["Ga", 0.8352, 0.1644, 0.9978], ["N", 0.1682, 0.6674, 0.0129], ["N", 0.3359, 0.0006, 0.0142], ["N", 0.1702, 0.1646, 0.0126], ["N", 0.3354, 0.5026, 0.0121], ["N", 0.4986, 0.8334, 0.0142], ["N", 0.5043, 0.3314, 0.0143], ["N", 0.6656, 0.6659, 0.0136], ["N", 0.8326, 0.9998, 0.0145], ["N", 0.6737, 0.1692, 0.0147], ["N", 0.8365, 0.5009, 0.0145], ["N", 0.0022, 0.836, 0.0157], ["N", 0.9985, 0.334, 0.0135], ["Ga", 0.1668, 0.6664, 0.0561], ["Ga", 0.3338, 0.0006, 0.0566], ["Ga", 0.1677, 0.1661, 0.0561], ["Ga", 0.3338, 0.5008, 0.0559], ["Ga", 0.4993, 0.833, 0.0568], ["Ga", 0.5007, 0.3325, 0.0565], ["Ga", 0.6662, 0.6663, 0.0567], ["Ga", 0.8333, 0.0007, 0.0567], ["Ga", 0.6684, 0.1675, 0.0567], ["Ga", 0.8338, 0.4993, 0.0568], ["Ga", 0.0006, 0.8341, 0.0575], ["Ga", 0.9988, 0.3331, 0.0561], ["N", 0.0, 0.5, 0.0706], ["N", 0.1667, 0.8333, 0.0706], ["N", 0.0, 0.0, 0.0706], ["N", 0.1667, 0.3333, 0.0706], ["N", 0.3333, 0.6667, 0.0706], ["N", 0.3333, 0.1667, 0.0706], ["N", 0.5, 0.5, 0.0706], ["N", 0.6667, 0.8333, 0.0706], ["N", 0.5, 0.0, 0.0706], ["N", 0.6667, 0.3333, 0.0706], ["N", 0.8333, 0.6667, 0.0706], ["N", 0.8333, 0.1667, 0.0706], ["Ga", 0.0, 0.5, 0.1132], ["Ga", 0.1667, 0.8333, 0.1132], ["Ga", 0.0, 0.0, 0.1132], ["Ga", 0.1667, 0.3333, 0.1132], ["Ga", 0.3333, 0.6667, 0.1132], ["Ga", 0.3333, 0.1667, 0.1132], ["Ga", 0.5, 0.5, 0.1132], ["Ga", 0.6667, 0.8333, 0.1132], ["Ga", 0.5, 0.0, 0.1132], ["Ga", 0.6667, 0.3333, 0.1132], ["Ga", 0.8333, 0.6667, 0.1132], ["Ga", 0.8333, 0.1667, 0.1132], ["N", 0.1667, 0.6667, 0.1272], ["N", 0.3333, 1.0, 0.1272], ["N", 0.1667, 0.1667, 0.1272], ["N", 0.3333, 0.5, 0.1272], ["N", 0.5, 0.8333, 0.1272], ["N", 0.5, 0.3333, 0.1272], ["N", 0.6667, 0.6667, 0.1272], ["N", 0.8333, 1.0, 0.1272], ["N", 0.6667, 0.1667, 0.1272], ["N", 0.8333, 0.5, 0.1272], ["N", 0.0, 0.8333, 0.1272], ["N", 1.0, 0.3333, 0.1272], ["Ga", 0.1667, 0.6667, 0.1698], ["Ga", 0.3333, 1.0, 0.1698], ["Ga", 0.1667, 0.1667, 0.1698], ["Ga", 0.3333, 0.5, 0.1698], ["Ga", 0.5, 0.8333, 0.1698], ["Ga", 0.5, 0.3333, 0.1698], ["Ga", 0.6667, 0.6667, 0.1698], ["Ga", 0.8333, 1.0, 0.1698], ["Ga", 0.6667, 0.1667, 0.1698], ["Ga", 0.8333, 0.5, 0.1698], ["Ga", 0.0, 0.8333, 0.1698], ["Ga", 1.0, 0.3333, 0.1698], ["N", 0.0, 0.5, 0.1838], ["N", 0.1667, 0.8333, 0.1838], ["N", 0.0, 0.0, 0.1838], ["N", 0.1667, 0.3333, 0.1838], ["N", 0.3333, 0.6667, 0.1838], ["N", 0.3333, 0.1667, 0.1838], ["N", 0.5, 0.5, 0.1838], ["N", 0.6667, 0.8333, 0.1838], ["N", 0.5, 0.0, 0.1838], ["N", 0.6667, 0.3333, 0.1838], ["N", 0.8333, 0.6667, 0.1838], ["N", 0.8333, 0.1667, 0.1838], ["Ga", 0.0, 0.5, 0.2265], ["Ga", 0.1667, 0.8333, 0.2265], ["Ga", 0.0, 0.0, 0.2265], ["Ga", 0.1667, 0.3333, 0.2265], ["Ga", 0.3333, 0.6667, 0.2265], ["Ga", 0.3333, 0.1667, 0.2265], ["Ga", 0.5, 0.5, 0.2265], ["Ga", 0.6667, 0.8333, 0.2265], ["Ga", 0.5, 0.0, 0.2265], ["Ga", 0.6667, 0.3333, 0.2265], ["Ga", 0.8333, 0.6667, 0.2265], ["Ga", 0.8333, 0.1667, 0.2265], ["N", 0.1667, 0.6667, 0.2404], ["N", 0.3333, 1.0, 0.2404], ["N", 0.1667, 0.1667, 0.2404], ["N", 0.3333, 0.5, 0.2404], ["N", 0.5, 0.8333, 0.2404], ["N", 0.5, 0.3333, 0.2404], ["N", 0.6667, 0.6667, 0.2404], ["N", 0.8333, 1.0, 0.2404], ["N", 0.6667, 0.1667, 0.2404], ["N", 0.8333, 0.5, 0.2404], ["N", 0.0, 0.8333, 0.2404], ["N", 1.0, 0.3333, 0.2404], ["H", 0.3333, 1.0, 0.2626], ["H", 0.1667, 0.1667, 0.2626], ["H", 0.3333, 0.5, 0.2626], ["H", 0.5, 0.8333, 0.2626], ["H", 0.6667, 0.6667, 0.2626], ["H", 0.6667, 0.1667, 0.2626], ["H", 0.8333, 0.5, 0.2626], ["H", 0.0, 0.8333, 0.2626], ["H", 1.0, 0.3333, 0.2626], ["Ti", 0.0251, 0.7219, 0.6765], ["Ti", 0.6951, 0.1888, 0.9361], ["Al", 0.7508, 0.645, 0.894], ["O", 0.5993, 0.8855, 0.7526], ["Ti", 0.9851, 0.8369, 0.9383], ["O", 0.4863, 0.367, 0.7054], ["O", 0.8881, 0.5799, 0.8045], ["O", 0.8171, 0.1609, 0.6531], ["O", 0.5956, 0.5783, 0.8751], ["Al", 0.4334, 0.2417, 0.8213], ["N", 0.4741, 0.7867, 0.6956], ["O", 0.2834, 0.485, 0.8149], ["O", 0.3348, 0.7043, 0.9563], ["O", 0.0163, 0.4618, 0.7395], ["O", 0.5951, 0.2877, 0.804], ["O", 0.0683, 0.2132, 0.8118], ["O", 0.4652, 0.2841, 0.8584], ["N", 0.9864, 0.8349, 0.7031], ["O", 0.5265, 0.0221, 0.9617], ["N", 0.698, 0.5341, 0.7503], ["O", 0.1404, 0.0597, 0.7699], ["Al", 0.0889, 0.3884, 0.8177], ["Al", 0.6404, 0.3593, 0.7665], ["Al", 0.4613, 0.736, 0.7332], ["O", 0.2744, 0.9941, 0.7346], ["Al", 0.3862, 0.1809, 0.7177], ["O", 0.9011, 0.3244, 0.8226], ["Al", 0.828, 0.4214, 0.6775], ["O", 0.8373, 0.1015, 0.8584], ["O", 0.1336, 0.3234, 0.651], ["Ti", 0.0125, 0.2765, 0.9329], ["Ti", 0.5222, 0.3409, 0.9363], ["O", 0.3729, 0.9131, 0.9175], ["N", 0.7033, 0.3394, 0.9581], ["O", 0.58, 0.824, 0.8493], ["O", 0.3022, 0.6969, 0.8563], ["O", 0.8435, 0.2831, 0.9079], ["O", 0.1618, 0.8624, 0.9612], ["O", 0.1615, 0.996, 0.9182], ["O", 0.0099, 0.5239, 0.9571], ["O", 0.076, 0.339, 0.8589], ["O", 0.3056, 0.0593, 0.8204], ["O", 0.6948, 0.2345, 0.8537], ["O", 0.7927, 0.3375, 0.771], ["O", 0.4822, 0.2192, 0.7515], ["Al", 0.5271, 0.9092, 0.7862], ["Al", 0.0144, 0.1554, 0.8486], ["N", 0.4654, 0.497, 0.6531], ["O", 0.8535, 0.1216, 0.751], ["Al", 0.1363, 0.6408, 0.7319], ["N", 0.2105, 0.1735, 0.7145], ["O", 0.3772, 0.1622, 0.9581], ["Al", 0.5379, 0.1784, 0.8733], ["O", 0.9715, 0.5211, 0.6537], ["Ti", 0.3313, 0.0685, 0.7739], ["Al", 0.6484, 0.0069, 0.8488], ["Al", 0.3365, 0.799, 0.6719], ["O", 0.6962, 0.8242, 0.6511], ["Al", 0.0312, 0.677, 0.8806], ["Ti", 0.8865, 0.2763, 0.731], ["O", 0.0044, 0.509, 0.8692], ["Al", 0.7767, 0.9515, 0.7366], ["O", 0.1301, 0.0978, 0.8629], ["Al", 0.2791, 0.5644, 0.7809], ["O", 0.8128, 0.8168, 0.7499], ["O", 0.6412, 0.9614, 0.9161], ["O", 0.8253, 0.8164, 0.9149], ["O", 0.0196, 0.2661, 0.7046], ["Al", 0.3222, 0.8443, 0.8797], ["Al", 0.4861, 0.8726, 0.9403], ["Ti", 0.8529, 0.6961, 0.824], ["Al", 0.2843, 0.4694, 0.6645], ["O", 0.502, 0.4516, 0.961], ["O", 0.3255, 0.6452, 0.6507], ["Al", 0.8446, 0.5262, 0.9418], ["O", 0.3565, 0.2781, 0.793], ["O", 0.9582, 0.672, 0.916], ["Al", 0.5663, 0.5275, 0.7235], ["Al", 0.4399, 0.4237, 0.8777], ["O", 0.5098, 0.6145, 0.7494], ["Al", 0.6751, 0.6731, 0.7697], ["O", 0.4037, 0.9612, 0.7794], ["O", 0.1898, 0.6824, 0.9014], ["O", 0.3389, 0.502, 0.8703], ["O", 0.3056, 0.4803, 0.702], ["O", 0.8754, 0.5678, 0.7], ["Ti", 0.431, 0.6618, 0.8391], ["Al", 0.1858, 0.5205, 0.8782], ["Ti", 0.1125, 0.0001, 0.7294], ["O", 0.2929, 0.6684, 0.7491], ["Al", 0.9563, 0.5198, 0.7759], ["O", 0.8408, 0.9833, 0.6994], ["O", 0.6939, 0.6799, 0.8072], ["Al", 0.1897, 0.3286, 0.7211], ["O", 0.9802, 0.0218, 0.6533], ["O", 0.8715, 0.6674, 0.865], ["N", 0.8314, 0.141, 0.9556], ["O", 0.1913, 0.8199, 0.6514], ["O", 0.4864, 0.9657, 0.6528], ["O", 0.8665, 0.6737, 0.9634], ["Ti", 0.5477, 0.6982, 0.6736], ["Al", 0.1862, 0.2321, 0.7833], ["Ti", 0.4902, 0.3386, 0.665], ["O", 0.1436, 0.4522, 0.9157], ["O", 0.8847, 0.7318, 0.6514], ["O", 0.1033, 0.5208, 0.7926], ["O", 0.1828, 0.7179, 0.6977], ["N", 0.7629, 0.2617, 0.7018], ["O", 0.648, 0.0499, 0.81], ["Al", 0.2999, 0.9956, 0.9392], ["O", 0.3412, 0.1976, 0.6494], ["Al", 0.1812, 0.1473, 0.9009], ["O", 0.4335, 0.7312, 0.7992], ["Ti", 0.8842, 0.315, 0.8655], ["Ti", 0.6228, 0.1507, 0.6736], ["Al", 0.8645, 0.8633, 0.6746], ["Ti", 0.7776, 0.9496, 0.936], ["Al", 0.1528, 0.9661, 0.8416], ["O", 0.5539, 0.2002, 0.911], ["O", 0.6342, 0.8344, 0.9608], ["O", 0.9966, 0.8729, 0.8228], ["O", 0.1306, 0.309, 0.9619], ["Al", 0.8739, 0.6784, 0.7302], ["O", 0.4823, 0.9989, 0.8646], ["O", 0.6955, 0.4962, 0.9182], ["O", 0.9441, 0.9508, 0.9615], ["Al", 0.1717, 0.6036, 0.9358], ["O", 0.1681, 0.8481, 0.8662], ["O", 0.4733, 0.1382, 0.6912], ["O", 0.0288, 0.1528, 0.9109], ["Al", 0.7304, 0.2417, 0.8082], ["O", 0.2058, 0.3685, 0.7595], ["O", 0.3571, 0.2983, 0.9073], ["N", 0.66, 0.3297, 0.6538], ["O", 0.6583, 0.6669, 0.6986], ["Al", 0.9512, 0.1491, 0.6736], ["O", 0.0141, 0.6768, 0.7518]]}, "structure_after_r2scan": {"lattice_angstrom": [[9.567, 5.524, 0.0], [-9.567, 5.524, 0.0], [0.0, 0.0, 45.876]], "sites_fractional": [["Ga", 0.9958, 0.5002, 0.614], ["Ga", 0.1694, 0.8337, 0.6121], ["Ga", 0.9989, 0.0033, 0.6133], ["Ga", 0.1584, 0.3293, 0.6102], ["Ga", 0.3296, 0.6617, 0.61], ["Ga", 0.3314, 0.1674, 0.6103], ["Ga", 0.4959, 0.5019, 0.6113], ["Ga", 0.6703, 0.8339, 0.611], ["Ga", 0.4957, 0.993, 0.6128], ["Ga", 0.667, 0.3339, 0.612], ["Ga", 0.8376, 0.6729, 0.6124], ["Ga", 0.828, 0.164, 0.6124], ["N", 0.1633, 0.6637, 0.5979], ["N", 0.3339, 0.0001, 0.598], ["N", 0.1634, 0.1648, 0.5974], ["N", 0.3282, 0.4965, 0.5963], ["N", 0.4997, 0.8293, 0.5979], ["N", 0.5009, 0.3359, 0.5975], ["N", 0.6678, 0.6659, 0.5977], ["N", 0.8331, 0.0011, 0.5974], ["N", 0.6611, 0.1631, 0.5984], ["N", 0.8321, 0.5031, 0.5983], ["N", 0.005, 0.8396, 0.5982], ["N", 0.9916, 0.3331, 0.5979], ["Ga", 0.1654, 0.6656, 0.5553], ["Ga", 0.3336, 0.9998, 0.5553], ["Ga", 0.1657, 0.1659, 0.555], ["Ga", 0.3328, 0.4994, 0.5545], ["Ga", 0.5004, 0.8331, 0.5552], ["Ga", 0.5008, 0.3342, 0.5551], ["Ga", 0.6672, 0.6663, 0.5552], ["Ga", 0.8338, 0.0005, 0.5552], ["Ga", 0.6659, 0.166, 0.5556], ["Ga", 0.8334, 0.5007, 0.5557], ["Ga", 0.001, 0.8348, 0.5556], ["Ga", 0.9983, 0.3338, 0.5555], ["N", 0.0, 0.5, 0.541], ["N", 0.1667, 0.8333, 0.541], ["N", 0.0, 0.0, 0.541], ["N", 0.1667, 0.3333, 0.541], ["N", 0.3333, 0.6667, 0.541], ["N", 0.3333, 0.1667, 0.541], ["N", 0.5, 0.5, 0.541], ["N", 0.6667, 0.8333, 0.541], ["N", 0.5, 0.0, 0.541], ["N", 0.6667, 0.3333, 0.541], ["N", 0.8333, 0.6667, 0.541], ["N", 0.8333, 0.1667, 0.541], ["Ga", 0.0, 0.5, 0.4984], ["Ga", 0.1667, 0.8333, 0.4984], ["Ga", 0.0, 0.0, 0.4984], ["Ga", 0.1667, 0.3333, 0.4984], ["Ga", 0.3333, 0.6667, 0.4984], ["Ga", 0.3333, 0.1667, 0.4984], ["Ga", 0.5, 0.5, 0.4984], ["Ga", 0.6667, 0.8333, 0.4984], ["Ga", 0.5, 0.0, 0.4984], ["Ga", 0.6667, 0.3333, 0.4984], ["Ga", 0.8333, 0.6667, 0.4984], ["Ga", 0.8333, 0.1667, 0.4984], ["N", 0.1667, 0.6667, 0.4844], ["N", 0.3333, 1.0, 0.4844], ["N", 0.1667, 0.1667, 0.4844], ["N", 0.3333, 0.5, 0.4844], ["N", 0.5, 0.8333, 0.4844], ["N", 0.5, 0.3333, 0.4844], ["N", 0.6667, 0.6667, 0.4844], ["N", 0.8333, 1.0, 0.4844], ["N", 0.6667, 0.1667, 0.4844], ["N", 0.8333, 0.5, 0.4844], ["N", 0.0, 0.8333, 0.4844], ["N", 1.0, 0.3333, 0.4844], ["Ga", 0.1667, 0.6667, 0.4418], ["Ga", 0.3333, 1.0, 0.4418], ["Ga", 0.1667, 0.1667, 0.4418], ["Ga", 0.3333, 0.5, 0.4418], ["Ga", 0.5, 0.8333, 0.4418], ["Ga", 0.5, 0.3333, 0.4418], ["Ga", 0.6667, 0.6667, 0.4418], ["Ga", 0.8333, 1.0, 0.4418], ["Ga", 0.6667, 0.1667, 0.4418], ["Ga", 0.8333, 0.5, 0.4418], ["Ga", 0.0, 0.8333, 0.4418], ["Ga", 1.0, 0.3333, 0.4418], ["N", 0.0, 0.5, 0.4278], ["N", 0.1667, 0.8333, 0.4278], ["N", 0.0, 0.0, 0.4278], ["N", 0.1667, 0.3333, 0.4278], ["N", 0.3333, 0.6667, 0.4278], ["N", 0.3333, 0.1667, 0.4278], ["N", 0.5, 0.5, 0.4278], ["N", 0.6667, 0.8333, 0.4278], ["N", 0.5, 0.0, 0.4278], ["N", 0.6667, 0.3333, 0.4278], ["N", 0.8333, 0.6667, 0.4278], ["N", 0.8333, 0.1667, 0.4278], ["Ga", 0.0, 0.5, 0.3851], ["Ga", 0.1667, 0.8333, 0.3851], ["Ga", 0.0, 0.0, 0.3851], ["Ga", 0.1667, 0.3333, 0.3851], ["Ga", 0.3333, 0.6667, 0.3851], ["Ga", 0.3333, 0.1667, 0.3851], ["Ga", 0.5, 0.5, 0.3851], ["Ga", 0.6667, 0.8333, 0.3851], ["Ga", 0.5, 0.0, 0.3851], ["Ga", 0.6667, 0.3333, 0.3851], ["Ga", 0.8333, 0.6667, 0.3851], ["Ga", 0.8333, 0.1667, 0.3851], ["N", 0.1667, 0.6667, 0.3712], ["N", 0.3333, 1.0, 0.3712], ["N", 0.1667, 0.1667, 0.3712], ["N", 0.3333, 0.5, 0.3712], ["N", 0.5, 0.8333, 0.3712], ["N", 0.5, 0.3333, 0.3712], ["N", 0.6667, 0.6667, 0.3712], ["N", 0.8333, 1.0, 0.3712], ["N", 0.6667, 0.1667, 0.3712], ["N", 0.8333, 0.5, 0.3712], ["N", 0.0, 0.8333, 0.3712], ["N", 1.0, 0.3333, 0.3712], ["H", 0.3333, 1.0, 0.349], ["H", 0.1667, 0.1667, 0.349], ["H", 0.3333, 0.5, 0.349], ["H", 0.5, 0.8333, 0.349], ["H", 0.6667, 0.6667, 0.349], ["H", 0.6667, 0.1667, 0.349], ["H", 0.8333, 0.5, 0.349], ["H", 0.0, 0.8333, 0.349], ["H", 1.0, 0.3333, 0.349], ["Ga", 0.0012, 0.5024, 0.9987], ["Ga", 0.1663, 0.8355, 0.001], ["Ga", 0.997, 0.9979, 0.0006], ["Ga", 0.1669, 0.334, 0.0006], ["Ga", 0.3364, 0.6725, 0.9981], ["Ga", 0.3404, 0.167, 0.9986], ["Ga", 0.5012, 0.4954, 0.9998], ["Ga", 0.665, 0.8336, 0.0006], ["Ga", 0.5082, 0.0075, 0.002], ["Ga", 0.6733, 0.334, 0.9997], ["Ga", 0.8363, 0.6696, 0.0026], ["Ga", 0.8365, 0.1655, 0.9978], ["N", 0.1684, 0.6677, 0.0129], ["N", 0.3363, 0.0004, 0.0141], ["N", 0.1699, 0.1654, 0.0123], ["N", 0.3365, 0.5041, 0.0123], ["N", 0.4995, 0.834, 0.0142], ["N", 0.5038, 0.3309, 0.0143], ["N", 0.6654, 0.6664, 0.0133], ["N", 0.8323, 0.9995, 0.0143], ["N", 0.6754, 0.1709, 0.0148], ["N", 0.8372, 0.5021, 0.0144], ["N", 0.0022, 0.8364, 0.0155], ["N", 0.9993, 0.3353, 0.0135], ["Ga", 0.1667, 0.6663, 0.0561], ["Ga", 0.3337, 0.0004, 0.0566], ["Ga", 0.1675, 0.1662, 0.0559], ["Ga", 0.334, 0.5012, 0.0559], ["Ga", 0.4994, 0.8331, 0.0567], ["Ga", 0.5006, 0.3324, 0.0565], ["Ga", 0.6661, 0.6666, 0.0565], ["Ga", 0.8331, 0.0006, 0.0566], ["Ga", 0.6688, 0.1679, 0.0568], ["Ga", 0.8339, 0.4994, 0.0567], ["Ga", 0.0006, 0.8341, 0.0573], ["Ga", 0.9988, 0.3334, 0.0561], ["N", 0.0, 0.5, 0.0706], ["N", 0.1667, 0.8333, 0.0706], ["N", 0.0, 0.0, 0.0706], ["N", 0.1667, 0.3333, 0.0706], ["N", 0.3333, 0.6667, 0.0706], ["N", 0.3333, 0.1667, 0.0706], ["N", 0.5, 0.5, 0.0706], ["N", 0.6667, 0.8333, 0.0706], ["N", 0.5, 0.0, 0.0706], ["N", 0.6667, 0.3333, 0.0706], ["N", 0.8333, 0.6667, 0.0706], ["N", 0.8333, 0.1667, 0.0706], ["Ga", 0.0, 0.5, 0.1132], ["Ga", 0.1667, 0.8333, 0.1132], ["Ga", 0.0, 0.0, 0.1132], ["Ga", 0.1667, 0.3333, 0.1132], ["Ga", 0.3333, 0.6667, 0.1132], ["Ga", 0.3333, 0.1667, 0.1132], ["Ga", 0.5, 0.5, 0.1132], ["Ga", 0.6667, 0.8333, 0.1132], ["Ga", 0.5, 0.0, 0.1132], ["Ga", 0.6667, 0.3333, 0.1132], ["Ga", 0.8333, 0.6667, 0.1132], ["Ga", 0.8333, 0.1667, 0.1132], ["N", 0.1667, 0.6667, 0.1272], ["N", 0.3333, 1.0, 0.1272], ["N", 0.1667, 0.1667, 0.1272], ["N", 0.3333, 0.5, 0.1272], ["N", 0.5, 0.8333, 0.1272], ["N", 0.5, 0.3333, 0.1272], ["N", 0.6667, 0.6667, 0.1272], ["N", 0.8333, 1.0, 0.1272], ["N", 0.6667, 0.1667, 0.1272], ["N", 0.8333, 0.5, 0.1272], ["N", 0.0, 0.8333, 0.1272], ["N", 1.0, 0.3333, 0.1272], ["Ga", 0.1667, 0.6667, 0.1698], ["Ga", 0.3333, 1.0, 0.1698], ["Ga", 0.1667, 0.1667, 0.1698], ["Ga", 0.3333, 0.5, 0.1698], ["Ga", 0.5, 0.8333, 0.1698], ["Ga", 0.5, 0.3333, 0.1698], ["Ga", 0.6667, 0.6667, 0.1698], ["Ga", 0.8333, 1.0, 0.1698], ["Ga", 0.6667, 0.1667, 0.1698], ["Ga", 0.8333, 0.5, 0.1698], ["Ga", 0.0, 0.8333, 0.1698], ["Ga", 1.0, 0.3333, 0.1698], ["N", 0.0, 0.5, 0.1838], ["N", 0.1667, 0.8333, 0.1838], ["N", 0.0, 0.0, 0.1838], ["N", 0.1667, 0.3333, 0.1838], ["N", 0.3333, 0.6667, 0.1838], ["N", 0.3333, 0.1667, 0.1838], ["N", 0.5, 0.5, 0.1838], ["N", 0.6667, 0.8333, 0.1838], ["N", 0.5, 0.0, 0.1838], ["N", 0.6667, 0.3333, 0.1838], ["N", 0.8333, 0.6667, 0.1838], ["N", 0.8333, 0.1667, 0.1838], ["Ga", 0.0, 0.5, 0.2265], ["Ga", 0.1667, 0.8333, 0.2265], ["Ga", 0.0, 0.0, 0.2265], ["Ga", 0.1667, 0.3333, 0.2265], ["Ga", 0.3333, 0.6667, 0.2265], ["Ga", 0.3333, 0.1667, 0.2265], ["Ga", 0.5, 0.5, 0.2265], ["Ga", 0.6667, 0.8333, 0.2265], ["Ga", 0.5, 0.0, 0.2265], ["Ga", 0.6667, 0.3333, 0.2265], ["Ga", 0.8333, 0.6667, 0.2265], ["Ga", 0.8333, 0.1667, 0.2265], ["N", 0.1667, 0.6667, 0.2404], ["N", 0.3333, 1.0, 0.2404], ["N", 0.1667, 0.1667, 0.2404], ["N", 0.3333, 0.5, 0.2404], ["N", 0.5, 0.8333, 0.2404], ["N", 0.5, 0.3333, 0.2404], ["N", 0.6667, 0.6667, 0.2404], ["N", 0.8333, 1.0, 0.2404], ["N", 0.6667, 0.1667, 0.2404], ["N", 0.8333, 0.5, 0.2404], ["N", 0.0, 0.8333, 0.2404], ["N", 1.0, 0.3333, 0.2404], ["H", 0.3333, 1.0, 0.2626], ["H", 0.1667, 0.1667, 0.2626], ["H", 0.3333, 0.5, 0.2626], ["H", 0.5, 0.8333, 0.2626], ["H", 0.6667, 0.6667, 0.2626], ["H", 0.6667, 0.1667, 0.2626], ["H", 0.8333, 0.5, 0.2626], ["H", 0.0, 0.8333, 0.2626], ["H", 1.0, 0.3333, 0.2626], ["Ti", 0.0252, 0.7145, 0.6765], ["Ti", 0.7013, 0.1918, 0.9359], ["Al", 0.7556, 0.6473, 0.8937], ["O", 0.5985, 0.8777, 0.755], ["Ti", 0.9816, 0.8344, 0.9381], ["O", 0.4861, 0.3586, 0.7056], ["O", 0.8823, 0.5861, 0.8041], ["O", 0.8065, 0.149, 0.6526], ["O", 0.5992, 0.5848, 0.8738], ["Al", 0.4285, 0.2407, 0.8212], ["N", 0.4718, 0.779, 0.6974], ["O", 0.2816, 0.5035, 0.8165], ["O", 0.3375, 0.7108, 0.9565], ["O", 0.0139, 0.4608, 0.7402], ["O", 0.5909, 0.2846, 0.8048], ["O", 0.0696, 0.2128, 0.8121], ["O", 0.47, 0.2835, 0.8584], ["N", 0.9845, 0.8276, 0.7029], ["O", 0.5391, 0.0287, 0.9625], ["N", 0.6966, 0.5286, 0.7504], ["O", 0.1408, 0.0445, 0.7704], ["Al", 0.0911, 0.3889, 0.8159], ["Al", 0.6381, 0.3551, 0.7672], ["Al", 0.4582, 0.7301, 0.7353], ["O", 0.2798, 0.9837, 0.7356], ["Al", 0.3882, 0.1716, 0.7177], ["O", 0.9058, 0.3284, 0.8234], ["Al", 0.8274, 0.4177, 0.6779], ["O", 0.8423, 0.1061, 0.8597], ["O", 0.1408, 0.3309, 0.6495], ["Ti", 0.0206, 0.2885, 0.9329], ["Ti", 0.5219, 0.3367, 0.9371], ["O", 0.3833, 0.9223, 0.9185], ["N", 0.7019, 0.3415, 0.9583], ["O", 0.5957, 0.8302, 0.8533], ["O", 0.3218, 0.6942, 0.8651], ["O", 0.8518, 0.2916, 0.9089], ["O", 0.1575, 0.8581, 0.9611], ["O", 0.1595, 0.9935, 0.918], ["O", 0.008, 0.5257, 0.9568], ["O", 0.078, 0.3359, 0.8591], ["O", 0.3036, 0.0585, 0.8207], ["O", 0.7012, 0.24, 0.8545], ["O", 0.7919, 0.3391, 0.7732], ["O", 0.4806, 0.2159, 0.752], ["Al", 0.5408, 0.9207, 0.788], ["Al", 0.0159, 0.1539, 0.8485], ["N", 0.4677, 0.4967, 0.6529], ["O", 0.843, 0.1132, 0.7506], ["Al", 0.1364, 0.6385, 0.7331], ["N", 0.21, 0.1544, 0.713], ["O", 0.3755, 0.157, 0.9584], ["Al", 0.542, 0.1786, 0.8735], ["O", 0.9705, 0.5174, 0.6539], ["Ti", 0.3336, 0.0637, 0.7743], ["Al", 0.6543, 0.0107, 0.8505], ["Al", 0.3383, 0.7964, 0.673], ["O", 0.6936, 0.8192, 0.6512], ["Al", 0.0339, 0.6794, 0.8808], ["Ti", 0.8953, 0.2725, 0.7305], ["O", 0.02, 0.5149, 0.8695], ["Al", 0.7729, 0.9432, 0.7373], ["O", 0.1313, 0.0971, 0.8633], ["Al", 0.2826, 0.6198, 0.7899], ["O", 0.8097, 0.809, 0.75], ["O", 0.6508, 0.9755, 0.9164], ["O", 0.8274, 0.8228, 0.9142], ["O", 0.0134, 0.2499, 0.7028], ["Al", 0.323, 0.8463, 0.8816], ["Al", 0.4946, 0.8792, 0.941], ["Ti", 0.8471, 0.6995, 0.8242], ["Al", 0.2865, 0.4684, 0.6648], ["O", 0.5002, 0.4487, 0.9612], ["O", 0.3317, 0.6465, 0.6513], ["Al", 0.837, 0.5241, 0.9416], ["O", 0.3495, 0.2771, 0.7933], ["O", 0.9395, 0.6669, 0.9149], ["Al", 0.5625, 0.5195, 0.7238], ["Al", 0.451, 0.4198, 0.8781], ["O", 0.5093, 0.6093, 0.7492], ["Al", 0.672, 0.6663, 0.7699], ["O", 0.4123, 0.9632, 0.7809], ["O", 0.1773, 0.7077, 0.9053], ["O", 0.3425, 0.4855, 0.8692], ["O", 0.2996, 0.464, 0.7023], ["O", 0.8746, 0.5629, 0.7004], ["Ti", 0.4526, 0.6649, 0.8439], ["Al", 0.1944, 0.509, 0.877], ["Ti", 0.1166, 0.9861, 0.7297], ["O", 0.294, 0.676, 0.7529], ["Al", 0.9497, 0.5207, 0.7757], ["O", 0.828, 0.9677, 0.6995], ["O", 0.6843, 0.6788, 0.8078], ["Al", 0.1819, 0.3055, 0.7193], ["O", 0.9734, 0.0142, 0.6536], ["O", 0.8732, 0.6655, 0.8645], ["N", 0.8407, 0.1484, 0.9558], ["O", 0.1917, 0.8153, 0.6519], ["O", 0.4878, 0.9611, 0.653], ["O", 0.8614, 0.6724, 0.9632], ["Ti", 0.5484, 0.696, 0.6744], ["Al", 0.1757, 0.215, 0.7824], ["Ti", 0.492, 0.3409, 0.6651], ["O", 0.1546, 0.4677, 0.9152], ["O", 0.8836, 0.7252, 0.6515], ["O", 0.0982, 0.5335, 0.7947], ["O", 0.1829, 0.7123, 0.6986], ["N", 0.7676, 0.2571, 0.7019], ["O", 0.6583, 0.0565, 0.812], ["Al", 0.2954, 0.9912, 0.9393], ["O", 0.3476, 0.1951, 0.6499], ["Al", 0.1838, 0.1474, 0.901], ["O", 0.4415, 0.7548, 0.8059], ["Ti", 0.8924, 0.3208, 0.8655], ["Ti", 0.6241, 0.1455, 0.674], ["Al", 0.862, 0.8525, 0.6747], ["Ti", 0.7853, 0.9584, 0.9359], ["Al", 0.1508, 0.9645, 0.8414], ["O", 0.5617, 0.2034, 0.9112], ["O", 0.6373, 0.8404, 0.96], ["O", 0.9903, 0.8779, 0.8237], ["O", 0.1398, 0.3259, 0.9618], ["Al", 0.8703, 0.6738, 0.7302], ["O", 0.4859, 0.9995, 0.8653], ["O", 0.6852, 0.4931, 0.9176], ["O", 0.9439, 0.9508, 0.9613], ["Al", 0.1722, 0.6138, 0.9358], ["O", 0.1719, 0.8463, 0.8644], ["O", 0.4755, 0.1234, 0.6929], ["O", 0.0383, 0.1629, 0.9118], ["Al", 0.7323, 0.2469, 0.8097], ["O", 0.1603, 0.3173, 0.7564], ["O", 0.3619, 0.294, 0.9075], ["N", 0.6601, 0.3273, 0.6544], ["O", 0.6564, 0.6572, 0.6983], ["Al", 0.926, 0.1237, 0.6747], ["O", 0.0137, 0.6777, 0.7519]]}, "definitions": "The barrier for holes is the channel's valence edge less the insulator's, and that for electrons is the insulator's conduction edge less the channel's. By our own rule, the glass's valence edge passes over one filled level for every 20 anions, which in oxides usually puts it 0.2 to 0.7 eV under the highest, and with nitrogen can put it further. Its conduction edge passes over up to as many empty levels that are spread over fewer than ten atoms.", "run_times": ["r²SCAN and HSE06 on the channel's crystal (4 atoms): 11 s on 16 vCPUs (Intel Xeon).", "melt, quench and vibrations of the glass with PET-MAD, 6 runs (121 atoms): 2,040 to 2,513 s each on 4 vCPUs (AMD EPYC).", "r²SCAN relaxation of the glass in the DFT code, 6 runs (121 atoms): 172 to 491 s each on 16 vCPUs (AMD EPYC, Intel Xeon).", "levels of the glass in the DFT code, once with HSE06 and twice with dielectric-dependent PBE0, 6 runs (121 atoms): 249 to 931 s each on 16 vCPUs (AMD EPYC, Intel Xeon).", "melt and quench of the insulator on the channel with PET-MAD, 10 runs (305 atoms): 1,387 to 2,086 s each on 16 vCPUs (AMD EPYC, Intel Xeon).", "r²SCAN relaxation of the stack in the DFT code, 10 runs (395 atoms): 350 to 659 s each on 16 vCPUs (AMD EPYC, Intel Xeon)."]}